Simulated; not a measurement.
{"formula": "Sr2PtAu3Ga4", "space_group": "P-4m2", "property": "optical response and colour of a metal", "method": {"name": "r²SCAN", "program": "dft", "known_error": "In our tests on 21 metals, its reflectance near 633 nm missed the measured one by 4 percentage points in the median, but by 19 to 28 in copper, TiN and AuAl₂, and in an earlier test by 38 in VN."}, "notes": ["The spectrum is that of independent particles, without local fields or spin–orbit coupling. The free electrons' damping isn't calculated, but taken as 0.1 eV. The transitions between bands are smeared by 0.1 eV, and their lifetimes, which would smooth peaks and dips, are left out.", "A reflectance is a flat surface's at normal incidence, and the colour is that of its mirror reflection in daylight. They and ε are means over polarisations. The film is free-standing and has that mean ε, and the sunlight is AM1.5G. The sphere is far smaller than the wavelength, and a value for a range is a mean over photon energy.", "r²SCAN puts the filled d bands of Au too high, so any transitions from them begin too low, in a true metal by some tenths of an eV.", "The lowest plasmon is taken as the first energy at which ε₁ rises through zero with an ε₂ under 2, or under 5 if that zero is sharp. The strongest peak of energy loss can lie far higher. Over 8 eV ε₁ often grazes zero, so the plasmon can be many eV wide, and another zero could have counted. Its energy hasn't been tested against measurement."], "structure": {"cell": {"a": 4.464, "c": 10.521}, "sites": [["Sr", "2g", 0, 0.5, 0.2476], ["Pt", "1a", 0, 0, 0], ["Au", "1b", 0.5, 0.5, 0], ["Au", "2g", 0, 0.5, 0.6333], ["Ga", "1c", 0.5, 0.5, 0.5], ["Ga", "1d", 0, 0, 0.5], ["Ga", "2g", 0, 0.5, 0.8799]], "relaxed_in": "r²SCAN", "starting_structure": "a calculated one from the Alexandria database"}, "values": {"unscreened_plasma_energy_of_free_electrons_eV": 5.08, "least_unscreened_plasma_energy_over_polarisations_eV": 3.41, "polarisation_of_plasmon_and_onset": "across c", "lowest_plasmon_eV": 12.05, "interband_onset_eV": null, "reflectance_percent": {"450 nm": 62, "550 nm": 70, "633 nm": 70, "650 nm": 70}, "permittivity_at_633_nm": {"ε1": -14, "ε2": 17}, "interband_ε2": {"0.5 eV": 62, "0.75 eV": 61, "1 eV": 46, "1.25 eV": 29, "1.5 eV": 22, "2 eV": 16, "3 eV": 5.8, "5 eV": 5.9}, "plasmonic_quality_−ε1/ε2_at_633_nm": 0.81, "colour_CIELAB": {"L*": 87, "a*": -2, "b*": 6, "C*": 7}, "sunlight_absorbed_by_an_opaque_piece_percent": 30, "daylight_through_a_10_nm_film_percent": 29, "width_of_hyperbolic_range_eV": 0.0, "absorption_of_a_small_sphere_in_water_um2_per_um3": {"400 to 700 nm": 25, "700 to 1350 nm": 4.2}, "mean_interband_ε2_from_800_to_2500_nm": 43}, "ground_state": {"method": "r²SCAN", "program": "dft", "energy_above_hull_meV_per_atom": 21, "magnetic_order": "none"}, "notes_on_the_results": {"notes": ["The free electrons' plasma energy is 5.08 eV (5.7 across c and 3.4 along c). The plasmon is given for light polarised across c, where the crystal conducts best. That polarisation's ε₁ first rises through zero at 4.43 eV, but with an ε₂ of 4.0 that is too damped to count as a plasmon. With such a loss a zero counts only if its width is under a fifth of its energy, and this one's width is 2.04 eV. The lowest zero that is sharp, or has little loss, is the plasmon at 12.05 eV.", "Up to 8 eV, the mean ε₂ of the transitions between bands has a local peak of 6.0 at 5.1 eV. For light polarised across c, the ε₂ of the transitions between bands is already over 1 at 0.3 eV, the lowest energy that is looked at, so no onset is given. A clear window, in which it stays under 1 just above the plasmon, is looked for only where the plasmon lies under 5 eV.", "Between 0.5 and 5 eV, a small sphere of it in water absorbs with its most prominent peak at 3.57 eV, where its cross-section for each volume is 74 μm² per μm³ and ε is −3.1 + 4.9i for the polarisation that absorbs most. The sphere's plasmon needs ε₁ near −3.5 and a small ε₂.", "From 3.65 eV to 4.43 eV, ε₁ is negative for one polarisation and positive for another, and that is the widest of several such stretches. But to count as hyperbolic it has to be larger in size than ε₂ in both, and no such range is 0.05 eV wide. Within that stretch it comes nearest at 3.91 eV, where ε is −1.9 + 4.1i across c and 1.9 + 4.3i along c."]}, "run_times": {"this_property": ["r²SCAN single point with independent-particle optics (10 atoms, 294 k-points, 147-point k-mesh for the optics, 153 bands, k·p interpolation between the k-points): 97 s on 4 vCPUs (AMD EPYC)."]}}